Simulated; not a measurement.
{"formula": "Sc3Ag2Au", "space_group": "P4/mmm", "property": "relaxed structure and formation energy", "method": {"name": "r²SCAN", "program": "our DFT code", "known_error": "On alloys and other crystals with few anions or none in our tests, it missed measured formation enthalpies by 0.05 eV per atom and volumes by 1.5% on average. Its competing phases and elements may have used any of our builds. Put on one zero, their energies agreed within 0.13 meV per atom in nine of ten, but about one magnetic run in fifty ended in another state."}, "notes": ["A learned potential took the relaxation's first steps, and DFT finished it. No distortion of lower symmetry was looked for, except any that an order of spins or orbitals brings, so the crystal may be unstable against one.", "The values with spin–orbit coupling rest on a further run, with no atom moved. All the others leave it out. In our tests on six compounds, our DFT code and VASP differed by 0.01 eV per atom on average in the coupling's effect on the formation energy.", "The hull is built from a list of measured and predicted phases of these elements, in the same method. Most of those were relaxed by a learned potential and then loosely by DFT, which in a few left the potential's cell as it was.", "In our tests the cohesive energies of 22 transition metals missed by 0.4 eV per atom on average, and a compound carries its elements' errors in proportion.", "The states at the Fermi level are averaged over about 0.1 eV.", "A label such as Sc1 counts that element's sites, in the structure's order.", "The formation energy is relative to hcp Sc (ferromagnetic in r²SCAN, unlike the real metal; the moments lower that metal by about 40 meV per Sc atom), fcc Ag and fcc Au.", "Our list of phases has no other structure of this formula, so none was compared."], "values": {"formation_energy_eV_per_atom": -0.469, "energy_above_hull_meV_per_atom": 34, "cohesive_energy_eV_per_atom": 4.01, "band_gap_eV": 0.0, "states_at_fermi_level_per_eV_per_atom": 0.64, "unenhanced_sommerfeld_coefficient_mJ_per_K2_per_mol_of_atoms": 1.52, "density_g_per_cm3": 7.68, "volume_Å3_per_atom": 19.72, "magnetic_order": "none", "formation_energy_with_spin_orbit_eV_per_atom": -0.484, "band_gap_with_spin_orbit_eV": 0.0, "states_at_fermi_level_with_spin_orbit_per_eV_per_atom": 0.67, "dimensions_of_bonding": 3, "is_polar": false, "nearest_neighbours_Å": {"Sc–Au": 2.93, "Sc–Ag": 2.95}, "neighbours": {"Sc1": "8 Ag at 2.95 Å and 6 Sc (4 at 3.41 and 2 at 3.43 Å)", "Sc2": "4 Au at 2.93 Å, 4 Ag at 2.97 Å and 6 Sc (1 at 3.31, 4 at 3.41 and 1 at 3.43 Å)", "Ag": "8 Sc (4 at 2.95 and 4 at 2.97 Å), 1 Au at 3.39 Å and 5 Ag at 3.41 Å", "Au": "8 Sc at 2.93 Å, 2 Ag at 3.39 Å and 4 Au at 3.41 Å"}, "lowest_mixture_of_other_formulas": [{"formula": "ScAg2", "space_group": "I4/mmm", "share_of_atoms": 0.5, "formation_energy_eV_per_atom": -0.292, "structure_is_from": "the Materials Project"}, {"formula": "Sc2Au", "space_group": "Pnma", "share_of_atoms": 0.5, "formation_energy_eV_per_atom": -0.715, "structure_is_from": "the Materials Project"}], "energy_above_that_mixture_meV_per_atom": 34}, "structure": {"cell": {"a": 3.409, "c": 10.181}, "sites": [["Sc", "1a", 0, 0, 0], ["Sc", "2g", 0, 0, 0.3372], ["Ag", "2h", 0.5, 0.5, 0.1674], ["Au", "1d", 0.5, 0.5, 0.5]], "relaxed_in": "r²SCAN", "before_relaxation": {"source": "a calculated one from the Alexandria database", "space_group": "P4/mmm", "cell": {"a": 3.409, "c": 10.349}, "sites": [["Sc", "1a", 0, 0, 0], ["Sc", "2g", 0, 0, 0.337], ["Ag", "2h", 0.5, 0.5, 0.167], ["Au", "1d", 0.5, 0.5, 0.5]]}}, "notes_on_the_results": {"notes": ["No lower state came from starting with parallel or opposed spins."]}, "run_times": {"relaxation_and_ground_state": ["The learned potential PET-MAD, first guess at the structure, which DFT may not use (6 atoms): 11 s on 4 vCPUs (AMD EPYC).", "Our DFT code, r²SCAN single point, 12 runs: from 7 s (6 atoms, 256 k-points, light settings) to 20 s (6 atoms, 256 k-points, spin-polarised, light settings) on 4 vCPUs, summing to 2.8 min.", "Our DFT code, r²SCAN relaxation (6 atoms, 324 k-points, 5 steps): 12 s on 4 vCPUs (AMD EPYC).", "Our DFT code, r²SCAN relaxation (6 atoms, 726 k-points, 4 steps): 9 s on 16 vCPUs (AMD EPYC).", "Our DFT code, r²SCAN single point with band energies (6 atoms, 384 k-points, bands at 196 k-points): 15 s on 4 vCPUs (AMD EPYC).", "Our DFT code, r²SCAN single point with density of states (6 atoms, 144 k-points, 1,152-point k-mesh for the density of states): 11 s on 4 vCPUs (AMD EPYC).", "Our DFT code, r²SCAN+SOC single point with density of states (6 atoms, 144 k-points, 1,152-point k-mesh for the density of states): 13 s on 16 vCPUs (AMD EPYC).", "Together these used 20 vCPU-minutes."]}}